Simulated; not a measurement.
{"formula": "Ti2Co3Sn", "space_group": "P-3m1", "property": "magnetic moments under pressure", "method": {"name": "r²SCAN, from cells of slightly less and more volume with the shape and atoms relaxed, at 0 K", "program": "dft", "known_error": "In our tests of r²SCAN on three strongly magnetic metals, the net moment's fall with pressure was within 12% of the measured one in two of them, but three times too small in YFe₂, and in 29 crystals whose d ln m/d ln V was 1 or more, another meta-GGA found no magnetic order in half, and typically differed by a factor of two in the rest."}, "notes": ["The values leave out spin–orbit coupling.", "The remaining notes are on the crystal's structure and ground state.", "r²SCAN can give a metal moments that are too large, or that the real one lacks, and can choose the wrong order."], "values": {"log_moment_slope_with_log_volume": 1.7, "hydrostatic_bulk_modulus_GPa": 168}, "structure": {"cell": {"a": 4.257, "c": 10.508}, "sites": [["Ti", "1a", 0, 0, 0], ["Ti", "1b", 0, 0, 0.5], ["Ti", "2d", "1/3", "2/3", 0.1681], ["Co", "2c", 0, 0, 0.2395], ["Co", "2d", "1/3", "2/3", 0.4184], ["Co", "2d", "1/3", "2/3", 0.9246], ["Sn", "2d", "1/3", "2/3", 0.6683]], "relaxed_in": "r²SCAN", "starting_structure": "a calculated one from the Alexandria database"}, "ground_state": {"method": "r²SCAN", "program": "dft", "energy_above_hull_meV_per_atom": 0, "magnetic_order": "ferromagnetic"}, "notes_on_the_results": {"notes": ["With 2% less and more volume (steps of 0.02 in ln V), and the shape and atoms relaxed, in the same magnetic order, the pressure changes by +3.52 and −3.20 GPa, which is a bulk modulus of 168 GPa. Each 1% of volume changes a by 0.32% and c by 0.35%.", "The integral of the spin density's size, which is 0.83 μB per atom, changes by −3.34% when squeezed and by +3.46% when stretched, so d ln m/d ln V is 1.70. The net moment doesn't change."]}, "run_times": {"this_property": ["r²SCAN relaxation in a fixed cell, 5 runs (12 atoms, 576 k-points, spin-polarised): from 14 s to 28 s (both of those: 3 steps) on 16 vCPUs (AMD EPYC), summing to 1.7 min."]}}